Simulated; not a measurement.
{"formula": "AgHg6F12", "space_group": "R-3", "property": "optical response and colour of a metal", "method": {"name": "r²SCAN", "program": "dft", "known_error": "In our tests on 21 metals, its reflectance near 633 nm missed the measured one by 4 percentage points in the median, but by 19 to 28 in copper, TiN and AuAl₂, and in an earlier test by 38 in VN."}, "notes": ["The spectrum is that of independent particles, without local fields or spin–orbit coupling. The free electrons' damping isn't calculated, but taken as 0.1 eV. The transitions between bands are smeared by 0.1 eV, and their lifetimes, which would smooth peaks and dips, are left out.", "A reflectance is a flat surface's at normal incidence, and the colour is that of its mirror reflection in daylight. They and ε are means over polarisations. The film is free-standing and has that mean ε, and the sunlight is AM1.5G. The sphere is far smaller than the wavelength, and a value for a range is a mean over photon energy. The dip is the lowest clear local minimum from 390 to 750 nm, and its place is only rough.", "The lowest plasmon is taken as the first energy at which ε₁ rises through zero with an ε₂ under 2, or under 5 if that zero is sharp. The strongest peak of energy loss can lie far higher."], "values": {"unscreened_plasma_energy_of_free_electrons_eV": 2.4, "polarisation_of_plasmon_and_onset": "none, as they are those of the mean ε", "lowest_plasmon_eV": 1.41, "interband_onset_eV": null, "width_of_clear_window_above_plasmon_eV": 2.99, "reflectance_percent": {"450 nm": 5, "550 nm": 3, "633 nm": 2, "650 nm": 2}, "permittivity_at_633_nm": {"ε1": 1.5, "ε2": 0.43}, "dip_in_reflectance": {"wavelength_nm": 680, "reflectance_percent": 1}, "interband_ε2": {"0.5 eV": 4.7, "0.75 eV": 1.5, "1 eV": 0.79, "1.25 eV": 0.6, "1.5 eV": 0.46, "2 eV": 0.33, "3 eV": 0.31, "5 eV": 1.3}, "colour_CIELAB": {"L*": 20, "a*": -4, "b*": -11, "C*": 12}, "sunlight_absorbed_by_an_opaque_piece_percent": 76, "daylight_through_a_10_nm_film_percent": 96, "width_of_hyperbolic_range_eV": 0.0, "absorption_of_a_small_sphere_in_water_um2_per_um3": {"400 to 700 nm": 3.0, "700 to 1350 nm": 21}, "mean_interband_ε2_from_800_to_2500_nm": 1.2}, "structure": {"cell": {"a": 10.554, "c": 9.379}, "sites": [["Ag", "3a", 0, 0, 0], ["Hg", "18f", 0.0504, 0.2574, 0.653], ["F", "18f", 0.0391, 0.2169, 0.3949], ["F", "18f", 0.0405, 0.225, 0.8948]], "relaxed_in": "r²SCAN", "starting_structure": "a calculated one from the Alexandria database"}, "ground_state": {"method": "r²SCAN", "program": "dft", "energy_above_hull_meV_per_atom": 49, "magnetic_order": "none"}, "notes_on_the_results": {"notes": ["With the transitions between bands, the lowest plasmon lies at 1.41 eV, where the mean ε₁ rises through zero and ε₂, with the free electrons' part, is 0.66. By axis, the lowest plasmons are: 1.40 eV across c and 1.44 eV along c.", "Up to 8 eV, the mean ε₂ of the transitions between bands has local peaks of 5.0 at 0.5 eV and 2.2 at 7.4 eV. It is already over 1 at 0.3 eV, the lowest energy that is looked at, so no onset is given. But it falls under 1 higher up. Counting only energies below 5 eV, it stays there longest from 0.87 eV, and that stretch ends at 4.40 eV. It stays under 1 from the plasmon up to 4.40 eV, which is a clear window of 2.99 eV.", "Between 0.5 and 5 eV, a small sphere of it in water absorbs with its most prominent peak at 0.97 eV, where its cross-section for each volume is 72 μm² per μm³ and ε is −3.2 + 1.3i for the polarisation that absorbs most. The sphere's plasmon needs ε₁ near −3.5 and a small ε₂."]}, "run_times": {"this_property": ["r²SCAN single point with independent-particle optics (19 atoms, 176 k-points, 203 bands, k·p interpolation between the k-points): 56 s on 16 vCPUs (Intel Xeon)."]}}